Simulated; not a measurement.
{"formula": "NiAu2GeO4", "space_group": "P2/m", "property": "effective masses", "method": {"name": "r²SCAN+U without spin–orbit coupling or phonons, as the bare bands' conductivity masses, averaged over each edge's carriers at 300 K", "program": "The DFT code and BoltzTraP2 26.3.1", "known_error": "We have no test on magnets, whose masses depend strongly on the functional and the U."}, "notes": ["A carrier's mass is the harmonic mean over directions.", "The distance to the next band is the least at one k-point, among the states within 0.1 eV of the edge.", "Spin–orbit coupling on its heavy atoms can change the masses markedly.", "The moments are held in their order, which a real crystal may have lost at 300 K. Another order, even of nearly the same energy, can halve or double a heavy mass.", "These masses can depend strongly on the U, and with the same U two codes differed by a quarter in one of our tests. Real carriers in such a crystal may hop as small polarons, which are left out.", "The remaining notes are on the crystal's structure and ground state.", "The ground state's two gaps alone don't show whether spin–orbit coupling has inverted the bands.", "In our tests on oxides of divalent Mn or Ni, the gap in r²SCAN with a U was mostly too narrow, by up to 1.8 eV.", "r²SCAN+U can choose the wrong magnetic order, or give one to a crystal that really has none."], "caution": "Some of these results are doubtful; see the notes after them.", "structure": {"cell": {"a": 5.226, "b": 2.977, "c": 6.428, "beta": 107.55}, "sites": [["Ni", "1a", 0, 0, 0], ["Au", "1f", 0, 0.5, 0.5], ["Au", "1g", 0.5, 0, 0.5], ["Ge", "1e", 0.5, 0.5, 0], ["O", "2m", 0.4096, 0, 0.161], ["O", "2n", 0.1369, 0.5, 0.8411]], "relaxed_in": "r²SCAN+U (U = 2.4 eV on Ni)", "starting_structure": "a calculated one, made by putting other elements into a structure from the Materials Project or the Crystallography Open Database and relaxing it with the learned potential PET-OMat"}, "values": {"electron_mass_mₑ": 0.51, "electron_masses_by_direction_mₑ": {"at 4° from the normal to the ab plane": 0.35, "along b": 0.58, "at 4° from a": 0.81}, "electron_density_of_states_mass_mₑ": 0.57, "effective_density_of_conduction_states_at_300_K_per_cm3": 1.1e+19, "distance_to_the_next_conduction_band_of_its_spin_eV": 1.37, "hole_mass_mₑ": 0.64, "hole_masses_by_direction_mₑ": {"along b": 0.32, "at 11° from [10−1]": 0.82, "along [101]": 2.5}, "hole_density_of_states_mass_mₑ": 0.89, "effective_density_of_valence_states_at_300_K_per_cm3": 2.1e+19, "distance_to_the_next_valence_band_of_its_spin_eV": 0.09}, "ground_state": {"method": "r²SCAN+U", "program": "dft", "energy_above_hull_meV_per_atom": 22, "magnetic_order": "antiferromagnetic"}, "notes_on_the_results": {"notes": ["The gap of these bands, 0.18 eV, is well under HSE06's, 0.92, but HSE06 can overstate the gaps of such compounds, so either may be the nearer.", "The real crystal may be a metal, without these band edges.", "The magnetic cell is twice as large as the crystal's primitive cell. That folds the bands, so the next band can be the same one, brought from another wavevector."]}, "run_times": {"this_property": ["r²SCAN+U single point with band energies, 5 runs (16 atoms, 462 k-points, spin-polarised): from 47 s to 62 s (both of those: bands at 320 k-points) on 16 vCPUs (AMD EPYC), summing to 4.5 min.", "BoltzTraP2, band interpolation and Boltzmann transport (16 atoms, 8 bands, 600 irreducible k-points): 6 s on 4 vCPUs (AMD EPYC).", "Together these used 72 vCPU-minutes."]}}